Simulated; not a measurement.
{"formula": "PrP2", "space_group": "P2_1/c", "property": "electron–phonon coupling and superconductivity", "method": {"name": "An attempt at harmonic phonons and their coupling to the electrons by linear response in r²SCAN, without spin–orbit coupling, and then at the isotropic Eliashberg equations, with an assumed μ* of 0.13, the conventional value (arXiv:cond-mat/9604124), which we take at the phonons' root mean square energy", "program": "our DFT code", "known_error": "In our tests, several metals that have been made had an imaginary phonon in PBEsol, and of the 48 that didn't, three had one in r²SCAN."}, "notes": ["Our DFT code relaxed the crystal again in r²SCAN, where its volume is the same. Linear response gave its harmonic phonons and their coupling to the electrons, on a mesh that stands for a supercell 13 Å wide. The electrons' smearing of 0.4 eV, with which the phonons were calculated, can hide a weak charge-density wave. For the sums over the Fermi surface, the phonons and their coupling were interpolated onto a much denser mesh.", "The 4f moments of Pr, which would break the pairs and could remove any transition, are left out.", "The remaining notes are on the crystal's structure and ground state.", "Pr is calculated as trivalent, with its 4f electrons held in the core, so their moment and levels are left out. Its PAW file is pslibrary's, regenerated with an added f projector that was set by agreement with VASP."], "caution": "Some of these results are doubtful; see the notes after them.", "structure": {"cell": {"a": 4.074, "b": 6.634, "c": 10.229, "beta": 105.35}, "sites": [["Pr", "4e", 0.0798, 0.1846, 0.3577], ["P", "4e", 0.3073, 0.6205, 0.4544], ["P", "4e", 0.4662, 0.1629, 0.6615]], "relaxed_in": "r²SCAN", "starting_structure": "a calculated one from the Materials Project"}, "values": {"electron_phonon_coupling_lambda": null, "superconducting_temperature_without_4f_moments_K": null}, "ground_state": {"method": "r²SCAN", "program": "our DFT code", "energy_above_hull_meV_per_atom": 17, "magnetic_order_without_4f_moments": "none"}, "notes_on_the_results": {"notes": ["No value is given. It is a semimetal or a poor metal, with a plasma energy of 0.6 eV in r²SCAN, whose few carriers depend too much on the functional and the mesh. There were 2 runs, in which the phonons' mesh, the k-points and the Fermi surface's mesh stood for supercells of the following widths. At 12, 36 and 96 Å, some phonons came out imaginary between the calculated wavevectors. At 13, 40 and 106 Å, the plasma energy was too low, and λ was 0.053.", "The run's numbers follow all the same. They may be far off.", "Coupling: λ = 0.05, with 0.04 states per eV per atom at r²SCAN's Fermi level. The phonons that couple have a logarithmic mean of 22.7 meV and a root mean square of 28.5 meV, so λ⟨ω²⟩ = 43 meV². That product goes inversely as the mass of the atoms that move, so it weighs light atoms most, and compares the strength of scattering only between crystals of like masses. The highest phonon is 53.0 meV.", "Phonons under 28.0 meV give half of λ. By wavevector, the 3% of the zone that couples most strongly gives half. The three lowest of the 36 branches give 9%. By the atoms that move, Pr gives 0.01 and P gives 0.04.", "Transition: the isotropic Eliashberg equations give none down to 0.1 K with an assumed repulsion of μ* = 0.13, or even 0.10.", "The coupling makes the electrons 1 + λ = 1.05 times as heavy, and with that their heat capacity over the temperature is γ = 0.29 mJ/(mol K²) per formula unit. The bands alone give a plasma energy of E = 0.6 eV and a Fermi speed of v = 0.26 × 10⁶ m/s, in the mean over directions. With no isotropic transition, no gap, penetration depth or coherence length is given.", "With an eighth of the points on the mesh for the Fermi surface, λ comes out 22% lower. That is usually mostly the coarser mesh's own error, and no error bar. The full mesh's density of states is within 3% of the converged one. These numbers are from the run at 13, 40 and 106 Å. At q = (0, 0, 0.5), q = (0, 0.5, 0), q = (0.5, 0, 0) and q = (0.5, 0.5, −0.5) in the reciprocal axes of the cell that is given, where a distortion would double the primitive cell, the phonons are merely interpolated, so an instability there could be missed.", "The remaining notes are on the crystal's structure and ground state.", "Learned potentials relaxed some other structures of this formula and put them higher, and DFT didn't calculate them, so one may still be lower.", "The ground state's bands, in r²SCAN, touch or overlap only slightly, and that functional can close a real gap."]}, "run_times": {"this_property": ["Our DFT code, r²SCAN single point (12 atoms, 36 k-points): 7 s on 4 vCPUs (Intel Xeon).", "Our DFT code, r²SCAN single point (12 atoms, 320 k-points): 15 s on 16 vCPUs (Intel Xeon).", "Our DFT code, r²SCAN relaxation (12 atoms, 144 k-points, 2 steps): 8 s on 16 vCPUs (Intel Xeon).", "Our DFT code, r²SCAN DFPT electron–phonon coupling with its ground state, Boltzmann resistivity and Eliashberg equations, completed despite an imaginary phonon (12 atoms, 162 k-points, 6-point q-mesh, 3,072-point fine k- and q-mesh): 13 h on 60 vCPUs (Intel Xeon).", "Our DFT code, r²SCAN DFPT electron–phonon coupling with its ground state, Boltzmann resistivity and Eliashberg equations (12 atoms, 216 k-points, 8-point q-mesh, 4,096-point fine k- and q-mesh): 2.1 h on 60 vCPUs (Intel Xeon).", "Together these used 876 vCPU-hours."]}}